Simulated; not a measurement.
{"formula": "SrCaZn2Si2", "space_group": "P-3m1", "property": "orbital make-up of the electronic states", "method": {"name": "r²SCAN, with Löwdin's projections of the states", "program": "our DFT code", "known_error": "In our tests on 61 crystals, our DFT code and VASP agreed within 0.05 eV on a centre and 1 point on a share nine times in ten, but another choice of orbitals often changes a share by 10 to 60% of itself, and typically moves a centre by 0.1 eV, or by 0.3 for an early metal's d and 0.7 for a metal's p."}, "notes": ["Our DFT code projects the states on free atoms' orbitals, made orthogonal by Löwdin's method, and our own script averages over energy, so counts and shares are approximate.", "A shell's centre is the mean energy of the middle 80% of its filled states, over all its element's atoms, and its marks are the means around their 10% and 90% points. Its count includes its share of the bonds, so a formally empty shell has one too.", "In our tests against measurement (in arXiv:1505.05245 and arXiv:2007.11150), r²SCAN put the d states of Zn and Cd 1.6 to 3.2 eV too high.", "Energies are from the Fermi level, and states are counted down to −17 eV. A shell may have gaps between its marks, so its centre is a mean and needn't be a level. Weight in a distant band can pull a mark far out, and the centre too.", "Densities of states are of both spins, and are converged to about 5%, except beside narrow peaks and in dips. Those at the Fermi level are averaged over about 0.1 eV, so beside a steep edge they take in its tail.", "The rest of the states lies in shells that aren't named, such as most elements' outer s, or in no orbital, as between the atoms. Most metals' empty p shells aren't projected on, so their neighbours' counts and shares take in part of that weight.", "The empty d shells of Sr and Ca are projected on for the shares, and not for the counts.", "The d shells of Sr and Ca are wide enough to take in part of the neighbours' states, so their weight at the Fermi level can be too high."], "structure": {"cell": {"a": 4.235, "c": 8.647}, "sites": [["Sr", "1a", 0, 0, 0], ["Ca", "1b", 0, 0, 0.5], ["Zn", "2d", "1/3", "2/3", 0.2663], ["Si", "2d", "1/3", "2/3", 0.7383]], "relaxed_in": "r²SCAN", "starting_structure": "a calculated one from the Open Quantum Materials Database"}, "values": {"filled_shells": {"Zn 3d": {"electrons_per_atom": 10.0, "centre_eV": -7.77, "lower_mark_eV": -8.1, "upper_mark_eV": -7.4}, "Si 3p": {"electrons_per_atom": 4.3, "centre_eV": -2.29, "lower_mark_eV": -5.3, "upper_mark_eV": -1.0}}, "states_at_the_fermi_level_per_eV_per_atom": 0.16, "mean_states_per_eV_per_atom_in_ranges_from_the_fermi_level": {"−1.5 to 0 eV": 0.38, "−0.3 to 0 eV": 0.07, "0 to 0.3 eV": 0.34, "0 to 1.5 eV": 0.37}, "shares_at_the_fermi_level_percent": {"Sr 4d": 35, "Si 3p": 20, "Ca 3d": 19, "Zn 3d": 1, "the rest": 26}, "states_at_the_fermi_level_per_eV_per_atom_of_its_element": {"Sr 4d": 0.34, "Ca 3d": 0.19, "Zn 3d": 0.003, "Si 3p": 0.096}}, "ground_state": {"method": "r²SCAN", "program": "our DFT code", "energy_above_hull_meV_per_atom": 0, "magnetic_order": "none"}, "notes_on_the_results": {"notes": ["Within 1.5 eV of the Fermi level the density of states, per eV and atom and averaged over about 0.1 eV, is highest (0.94) at −1.05 eV. It stays above half of that from −2.08 to −0.88 eV, which reaches beyond those 1.5 eV. Within 1.5 eV of the Fermi level it is lowest (0.059) at −0.20 eV."]}, "run_times": {"this_property": ["Our DFT code, r²SCAN single point with density of states, 2 runs (6 atoms, 400 k-points, 2,592-point k-mesh for the density of states): 9 to 11 s each on 16 vCPUs (AMD EPYC).", "Of these, the runs added for the analysis of the shells (methods run: r²SCAN) used 2.4 vCPU-minutes.", "Of these, the runs added for the analysis of the Fermi level (methods run: r²SCAN) used 2.9 vCPU-minutes.", "A calculation may also rest on runs that weren't added for it."]}}